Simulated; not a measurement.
{"formula": "Ca3CuNi2(PO4)4", "space_group": "C2/c", "property": "magnetic ground state among collinear orders", "method": {"name": "r²SCAN+U (U = 2.4 eV on Ni)", "program": "dft", "known_error": "On oxides and halides with a U in our tests, it told rightly whether a magnet has a net moment or is an antiferromagnet in 158 of 184, missed measured ordered moments by 0.3 μB on average, and gave an order to 10 of 11 that really have none. Its competing phases and elements may have used any of our builds. Put on one zero, their energies agreed within 0.13 meV per atom in nine of ten, but about one magnetic run in fifty ended in another state."}, "notes": ["The moments are spins alone, and a site's is that within a sphere whose radius is about 0.4 of its atom's shortest bond.", "A label such as O3 counts that element's sites, in the structure's order."], "caution": "Some of these results are doubtful; see the notes after them.", "structure": {"cell": {"a": 17.874, "b": 4.796, "c": 16.806, "beta": 117.88}, "sites": [["Ca", "4e", 0, 0.2053, 0.25], ["Ca", "8f", 0.1549, 0.1957, 0.1383], ["Cu", "4c", 0.25, 0.25, 0], ["Ni", "8f", 0.0969, 0.2083, 0.4672], ["P", "8f", 0.0216, 0.3018, 0.6104], ["P", "8f", 0.2175, 0.2461, 0.3736], ["O", "8f", 0.0167, 0.3753, 0.1202], ["O", "8f", 0.0495, 0.1557, 0.6994], ["O", "8f", 0.066, 0.2018, 0.9631], ["O", "8f", 0.0917, 0.2567, 0.5817], ["O", "8f", 0.1308, 0.279, 0.3701], ["O", "8f", 0.2171, 0.0662, 0.5478], ["O", "8f", 0.2179, 0.3364, 0.2875], ["O", "8f", 0.2508, 0.0554, 0.8996]], "relaxed_in": "r²SCAN+U (U = 2.4 eV on Ni)", "starting_structure": "a calculated one from the Open Quantum Materials Database"}, "values": {"magnetic_order": "antiferromagnetic", "kind_of_order_is_decided_in_this_method": true, "net_moment_μB_per_formula_unit": 0.0, "site_moments_μB": {"Cu": [0.69, -0.69], "Ni": [1.69, -1.69], "O3": [0.03, -0.03], "O8": [0.05, -0.05]}, "list_of_orders": [{"order": "the ground state's order (spins opposed in all of the Cu–Ni pairs at 3.35 Å and none at 3.62 Å)", "energy_meV_per_magnetic_atom": -6.3}, {"order": "spins opposed in all of the Cu–Ni pairs at 3.35 Å, all at 3.62 Å and none of the Ni–Ni pairs at 6.45 Å", "energy_meV_per_magnetic_atom": -5.0}, {"order": "spins opposed in all of the Cu–Ni pairs at 3.35 Å, all at 3.62 Å and all of the Ni–Ni pairs at 6.45 Å", "energy_meV_per_magnetic_atom": -5.0}, {"order": "Cu opposed to Ni (spins opposed in all of the Cu–Ni pairs at 3.35 Å, all at 3.62 Å and none of the Ni–Ni pairs at 6.45 Å)", "energy_meV_per_magnetic_atom": -4.2}, {"order": "parallel spins", "energy_meV_per_magnetic_atom": 0}]}, "ground_state": {"method": "r²SCAN+U", "program": "dft", "energy_above_hull_meV_per_atom": 0}, "notes_on_the_results": {"notes": ["By their coarse meshes of k-points, the list's energies can be several meV off.", "Spins are opposed in all of the Cu–Ni pairs at 3.35 Å and in none at 3.62 Å.", "This is the lowest state found from 18 collinear starts. The list's distances and energies, per Cu or Ni atom, are from rougher runs with fewer k-points, on the structure relaxed from parallel spins. With the full k-points, and relaxed only where that promised a gain, this state lies 6.3 meV per Cu or Ni atom below parallel spins. Relaxing this order promised next to no gain, so its structure is the one to which the parallel start relaxed. The list leaves out further states, from −4.8 up.", "The crystal has moments on Cu, which has no U, and in our tests on such compounds the gap in r²SCAN+U was typically a third of HSE06's."]}}